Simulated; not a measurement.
{"material": "amorphous SiO₂/largely crystalline HfO₂ with an oxide layer of 75% Ba and 25% Mg", "family": "dipole layers between amorphous silica and largely crystalline hafnia", "design": {"dopant": "Ba", "codopant": "Mg", "share": 25}, "added_cations_1e14_per_cm2": {"Ba": 5.44, "Mg": 1.81}, "method": "Learned potentials made this structure. NEP89 quenched the two films, and PET-MAD relaxed them, and then, with every mass set to 25 u, melted the middle of the stack at 5000 K, held it at 3200 K for 4.5 ps, cooled it to 1400 K in 9 ps and then to 100 K, and relaxed it. r²SCAN at 500 eV (PAW, Γ point, dipole correction) then relaxed it for up to 12 steps, towards 0.12 eV/Å. Atoms tagged 0 stayed where the potentials put them, and those tagged 2 moved as one body. The undoped stacks' and crystalline oxides' values were calculated beforehand in the DFT code, with the same PAW files. A threshold shift is the vacuum step of a blank, which is the same stack with a layer of HfO₂, less this stack's.", "check_against_measurements": "This method missed its check: for six elements, differences between mean shifts were 0.32 V off, where 0.25 was allowed and predicting no change gives 0.44. That supports a large change's direction, and not its size. The other quantities are unchecked. No measured shift was compared for Ba.", "limits": "There is no silicon channel, gate metal or fixed charge, and the layer was put at the interface by hand. The potentials have no explicit long-range electrostatics. PET-MAD's energies favour large dipoles more than r²SCAN's do, so it probably exaggerates differences between layers. The slab's free faces can set its gap. The melt's height is fixed by an assumed volume for each oxide, which the added thickness mostly repeats.", "note": "This is one small glass. Its step scatters from glass to glass by 0.6 to 1.2 V, depending on the layer, so only the mean of many is a prediction. A state's shares are as the DFT code divides it among the atoms, and another division would give other shares.", "zero_of_the_shifts": "The blank only adds HfO₂ to HfO₂, which should shift nothing, yet its vacuum step lies 0.26 ± 0.05 V from that of the stack with no layer, for an unknown cause. So the zero of these shifts is unsure by about that much, and those from the blank were mostly more negative than the measured ones.", "threshold_shift_of_all_cells_V": {"mean": -1.314, "standard_error": 0.082, "cells": 126, "mean_from_the_stack_with_no_layer": -1.048}, "r2SCAN": {"vacuum_step_hafnia_less_silica_eV": 0.139, "slab_gap_eV": 3.412, "highest_filled_state_shares": {"Si": 0.0, "O": 0.91, "Hf": 0.02, "Ba": 0.06, "Mg": 0.0}, "lowest_empty_state_shares": {"Si": 0.23, "O": 0.67, "Hf": 0.01, "Ba": 0.09, "Mg": 0.01}, "threshold_shift_V": -1.934, "largest_force_left_eV_per_angstrom": 0.073, "dopants": {"Ba": {"effective_coordination_number": 4.74, "oxygen_bond_angstrom": 2.636, "share_of_its_oxygens_on_Si": 0.23, "share_of_its_oxygens_on_Hf": 0.77}, "Mg": {"effective_coordination_number": 3.9, "oxygen_bond_angstrom": 1.954, "share_of_its_oxygens_on_Si": 0.5, "share_of_its_oxygens_on_Hf": 0.5}}, "Si_O_Si_bridges": 46, "oxygens_on_one_Si": 4, "O_O_bonds": 0}, "structure_from_the_learned_potentials": {"cell_angstrom": [10.5, 10.5, 29.0], "elements": "Si O O Si O O Si O O O O O O O O O O O Si Si O Si O O O O Si Si O O Si O O Si Si O Si O Si Si O O O O Si Si O O O O O O O Si Si O O O Si Si Si O O Si O O O Si O O O Si O O O O Hf O O O O Hf O O O O Hf O O O O O O Hf O Hf O O Hf O O O O Hf Hf Hf Hf Hf O Hf Hf Hf Hf O Hf Hf Hf O Hf O O O O Hf O Hf O O O O O O O O O O Hf O O Hf O Hf O O Ba Ba O O O Ba O O O Ba Mg Ba Ba O O Mg", "tags": "0010011010001101100100001001101110110010011110000110110111001001011101011112112111121122221212222122122211212111212211221112211122121222112221121111111111111111", "positions_angstrom": [[9.808, 4.388, 5.908], [6.827, 3.411, 7.702], [9.891, 6.611, 12.076], [0.954, 9.727, 6.356], [6.502, 7.398, 5.36], [5.062, 6.65, 9.613], [3.055, 4.549, 9.139], [2.878, 5.903, 8.264], [8.235, 7.854, 9.673], [0.759, 0.532, 5.37], [5.803, 4.938, 5.912], [9.678, 7.114, 7.363], [5.64, 5.656, 12.142], [6.283, 0.409, 11.927], [9.866, 4.404, 7.523], [3.159, 8.353, 9.272], [9.42, 1.821, 12.323], [4.779, 7.23, 7.197], [6.358, 0.833, 6.344], [9.066, 9.168, 10.282], [8.28, 4.0, 5.514], [10.03, 7.358, 5.8], [0.396, 3.266, 5.415], [7.738, 0.859, 7.242], [6.474, 4.413, 10.048], [0.888, 8.255, 5.674], [6.811, 3.658, 6.105], [0.263, 6.988, 10.766], [2.508, 9.923, 11.299], [4.859, 0.7, 7.06], [0.073, 4.318, 8.996], [4.097, 7.672, 11.696], [3.892, 1.648, 11.519], [3.263, 0.778, 7.494], [5.843, 3.356, 8.97], [3.455, 5.011, 10.704], [3.914, 7.117, 8.54], [10.159, 9.804, 7.378], [5.525, 1.659, 11.372], [6.037, 6.415, 6.555], [4.265, 3.652, 8.521], [0.15, 4.096, 12.431], [5.852, 1.957, 9.787], [1.639, 3.813, 9.0], [4.54, 6.203, 11.071], [0.844, 1.93, 6.22], [7.196, 6.24, 7.713], [6.655, 10.052, 5.362], [10.175, 5.834, 5.234], [1.325, 1.834, 11.174], [0.104, 5.813, 9.67], [2.39, 1.992, 6.783], [1.767, 7.263, 11.327], [2.642, 0.995, 10.711], [7.415, 8.677, 5.757], [0.05, 8.486, 10.155], [9.876, 3.282, 10.043], [3.018, 0.918, 9.127], [9.21, 0.554, 7.889], [8.287, 7.394, 8.132], [10.429, 2.717, 11.506], [6.299, 2.237, 5.499], [8.869, 8.301, 5.112], [2.844, 8.394, 10.876], [10.222, 1.77, 7.42], [8.086, 4.67, 12.225], [8.704, 9.361, 11.802], [6.634, 4.41, 11.651], [7.6, 8.695, 7.399], [8.977, 0.086, 9.444], [2.43, 9.941, 7.024], [9.51, 5.224, 12.881], [8.222, 3.1, 18.896], [2.41, 8.957, 16.012], [6.155, 5.393, 20.124], [6.251, 9.001, 23.876], [3.943, 0.215, 15.768], [10.479, 8.12, 19.116], [2.753, 9.004, 23.878], [7.962, 0.146, 17.844], [4.754, 9.25, 14.79], [0.86, 1.884, 16.559], [2.461, 3.28, 16.692], [4.498, 6.598, 21.874], [5.46, 7.816, 18.842], [3.002, 2.372, 19.547], [4.496, 2.6, 23.45], [9.749, 6.562, 23.835], [1.0, 9.323, 22.065], [2.75, 3.749, 23.888], [9.969, 3.348, 16.472], [6.247, 1.308, 23.821], [7.894, 10.43, 14.411], [2.75, 10.438, 22.345], [0.992, 1.352, 21.865], [6.252, 10.439, 22.348], [4.496, 1.348, 21.864], [8.25, 5.564, 17.685], [9.751, 10.442, 22.351], [9.751, 9.006, 23.883], [9.881, 5.345, 20.165], [4.501, 9.321, 22.059], [8.0, 1.352, 21.869], [4.501, 7.854, 23.455], [1.151, 1.149, 19.782], [7.833, 1.203, 19.525], [0.997, 2.6, 23.455], [2.587, 4.017, 18.491], [6.244, 3.749, 23.878], [0.992, 6.589, 19.773], [6.423, 4.202, 18.328], [9.726, 4.318, 18.266], [8.002, 7.855, 23.456], [2.561, 7.568, 18.706], [6.248, 5.189, 22.354], [2.748, 5.19, 22.36], [4.452, 6.488, 19.74], [1.028, 5.36, 18.113], [1.0, 7.856, 23.46], [9.748, 1.31, 23.826], [5.858, 2.367, 19.024], [2.734, 10.454, 20.259], [4.276, 0.132, 17.732], [9.75, 5.192, 22.361], [8.003, 6.6, 21.873], [1.251, 8.782, 17.58], [9.708, 0.484, 20.168], [6.283, 0.053, 20.228], [8.0, 4.074, 22.068], [8.004, 9.323, 22.063], [2.674, 5.35, 20.267], [2.75, 6.561, 23.831], [2.214, 1.172, 15.121], [2.746, 1.307, 23.816], [0.999, 4.076, 22.073], [6.253, 6.559, 23.826], [8.525, 9.723, 16.147], [10.05, 0.625, 15.718], [4.495, 4.072, 22.063], [7.998, 2.603, 23.455], [9.747, 3.751, 23.887], [4.49, 0.912, 19.511], [0.659, 2.77, 18.7], [0.996, 6.603, 21.877], [0.878, 9.726, 14.013], [3.985, 3.518, 14.696], [7.442, 8.016, 15.875], [5.165, 1.613, 15.168], [10.107, 8.344, 16.336], [7.907, 7.739, 19.518], [6.158, 4.151, 16.413], [1.16, 0.273, 17.931], [4.361, 5.048, 18.248], [7.818, 2.632, 15.158], [8.798, 6.614, 16.012], [6.491, 8.505, 13.286], [4.751, 7.447, 16.516], [9.22, 5.533, 14.404], [6.009, 3.024, 12.237], [8.118, 0.502, 12.553]]}, "structure_after_r2SCAN": {"cell_angstrom": [10.5, 10.5, 29.0], "elements": "Si O O Si O O Si O O O O O O O O O O O Si Si O Si O O O O Si Si O O Si O O Si Si O Si O Si Si O O O O Si Si O O O O O O O Si Si O O O Si Si Si O O Si O O O Si O O O Si O O O O Hf O O O O Hf O O O O Hf O O O O O O Hf O Hf O O Hf O O O O Hf Hf Hf Hf Hf O Hf Hf Hf Hf O Hf Hf Hf O Hf O O O O Hf O Hf O O O O O O O O O O Hf O O Hf O Hf O O Ba Ba O O O Ba O O O Ba Mg Ba Ba O O Mg", "tags": "0010011010001101100100001001101110110010011110000110110111001001011101011112112111121122221212222122122211212111212211221112211122121222112221121111111111111111", "positions_angstrom": [[9.808, 4.388, 5.908], [6.827, 3.411, 7.702], [9.884, 6.576, 11.968], [0.954, 9.727, 6.356], [6.502, 7.398, 5.36], [5.047, 6.595, 9.606], [3.042, 4.535, 9.118], [2.878, 5.903, 8.264], [8.227, 7.852, 9.669], [0.759, 0.532, 5.37], [5.803, 4.938, 5.912], [9.678, 7.114, 7.363], [5.601, 5.557, 12.124], [6.299, 0.297, 11.751], [9.866, 4.404, 7.523], [3.189, 8.363, 9.264], [9.34, 1.824, 12.214], [4.779, 7.23, 7.197], [6.358, 0.833, 6.344], [9.12, 9.145, 10.243], [8.28, 4.0, 5.514], [10.03, 7.358, 5.8], [0.396, 3.266, 5.415], [7.738, 0.859, 7.242], [6.47, 4.388, 10.027], [0.888, 8.255, 5.674], [6.811, 3.658, 6.105], [0.285, 6.966, 10.691], [2.516, 9.903, 11.273], [4.859, 0.7, 7.06], [0.091, 4.285, 8.972], [4.09, 7.612, 11.68], [3.908, 1.622, 11.481], [3.263, 0.778, 7.494], [5.834, 3.339, 8.959], [3.412, 4.972, 10.69], [3.914, 7.117, 8.54], [10.159, 9.804, 7.378], [5.539, 1.588, 11.307], [6.037, 6.415, 6.555], [4.265, 3.652, 8.521], [0.172, 4.064, 12.306], [5.841, 1.924, 9.726], [1.648, 3.773, 8.935], [4.514, 6.141, 11.061], [0.844, 1.93, 6.22], [7.196, 6.24, 7.713], [6.655, 10.052, 5.362], [10.175, 5.834, 5.234], [1.309, 1.798, 11.118], [0.159, 5.782, 9.613], [2.39, 1.992, 6.783], [1.76, 7.273, 11.301], [2.642, 0.973, 10.7], [7.415, 8.677, 5.757], [0.076, 8.44, 10.017], [9.869, 3.236, 9.968], [3.021, 0.903, 9.114], [9.21, 0.554, 7.889], [8.287, 7.394, 8.132], [10.409, 2.672, 11.436], [6.299, 2.237, 5.499], [8.869, 8.301, 5.112], [2.866, 8.379, 10.869], [10.222, 1.77, 7.42], [8.088, 4.66, 12.16], [8.858, 9.319, 11.78], [6.638, 4.348, 11.626], [7.6, 8.695, 7.399], [8.985, 0.075, 9.434], [2.43, 9.941, 7.024], [9.541, 5.179, 12.78], [8.115, 2.836, 18.551], [2.366, 8.598, 15.778], [6.037, 5.112, 19.806], [6.138, 8.697, 23.558], [3.896, 0.033, 15.432], [10.394, 7.824, 18.806], [2.64, 8.7, 23.56], [7.866, -0.047, 17.566], [4.635, 9.055, 14.422], [0.796, 1.619, 16.246], [2.415, 2.973, 16.406], [4.385, 6.294, 21.555], [5.371, 7.552, 18.57], [2.902, 2.082, 19.247], [4.383, 2.296, 23.132], [9.637, 6.258, 23.517], [0.887, 9.019, 21.746], [2.637, 3.445, 23.569], [9.921, 3.096, 16.154], [6.134, 1.004, 23.502], [7.735, 10.305, 14.254], [2.637, 10.134, 22.026], [0.879, 1.048, 21.547], [6.139, 10.135, 22.03], [4.383, 1.044, 21.546], [8.184, 5.338, 17.412], [9.638, 10.138, 22.032], [9.638, 8.702, 23.564], [9.79, 5.036, 19.85], [4.388, 9.017, 21.741], [7.887, 1.048, 21.55], [4.389, 7.55, 23.136], [1.05, 0.888, 19.473], [7.726, 0.961, 19.267], [0.884, 2.296, 23.137], [2.488, 3.733, 18.207], [6.132, 3.445, 23.559], [0.886, 6.285, 19.472], [6.317, 3.94, 18.072], [9.634, 4.052, 17.949], [7.89, 7.551, 23.137], [2.509, 7.282, 18.487], [6.135, 4.885, 22.036], [2.636, 4.886, 22.042], [4.312, 6.234, 19.427], [0.94, 5.089, 17.79], [0.888, 7.552, 23.142], [9.635, 1.006, 23.507], [5.747, 2.107, 18.74], [2.62, 10.159, 19.923], [4.222, -0.119, 17.4], [9.637, 4.888, 22.043], [7.89, 6.296, 21.554], [1.222, 8.529, 17.354], [9.602, 0.209, 19.847], [6.179, -0.227, 19.907], [7.888, 3.77, 21.749], [7.891, 9.019, 21.744], [2.562, 5.036, 19.954], [2.637, 6.257, 23.513], [2.127, 0.858, 14.816], [2.633, 1.003, 23.497], [0.886, 3.772, 21.754], [6.14, 6.255, 23.507], [8.469, 9.544, 15.92], [9.985, 0.374, 15.398], [4.382, 3.768, 21.744], [7.885, 2.299, 23.136], [9.634, 3.447, 23.569], [4.39, 0.625, 19.206], [0.571, 2.511, 18.39], [0.883, 6.299, 21.559], [0.838, 9.322, 13.844], [3.998, 3.45, 14.558], [7.388, 7.844, 15.615], [5.089, 1.435, 14.848], [10.062, 8.161, 16.095], [7.805, 7.463, 19.249], [6.069, 3.951, 16.142], [1.087, 0.021, 17.616], [4.241, 4.793, 17.925], [7.742, 2.428, 14.97], [8.779, 6.483, 15.855], [6.525, 8.362, 13.113], [4.69, 7.278, 16.238], [9.335, 5.474, 14.3], [6.068, 2.93, 12.18], [8.114, 0.425, 12.457]]}, "run_times": ["melt and quench of 2 cells with the learned potential PET-MAD, 64 runs (160 atoms): 1,938 to 5,224 s each on 4 vCPUs (AMD EPYC, Intel Xeon).", "r²SCAN relaxation, 127 runs (160 atoms): 118 to 1,087 s each on 16 vCPUs (AMD EPYC, Intel Xeon).", "HSE06 single point, 4 runs (160 atoms): 480 to 941 s each on 16 vCPUs (AMD EPYC, Intel Xeon)."]}